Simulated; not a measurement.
{"formula": "V5NiRu6", "space_group": "Immm", "property": "electric field gradients and quadrupole couplings", "method": {"name": "r²SCAN", "program": "our DFT code", "known_error": "In our tests on 74 crystals, none a known magnet or with a U, 83 quadrupole couplings lay typically 10% from the measured ones, but small ones can be far off, and in four salts with nearly degenerate d orbitals Fe's Mössbauer splittings were mostly 1.6 to 3 times too large."}, "notes": ["The gradients are for atoms at rest. Vzz is the tensor's principal value of largest size. A coupling is the size of eQVzz/h, for the isotope's tabulated quadrupole moment Q (Stone, IAEA, INDC(NDS)-0833, 2021). A site's number counts its element's sites in the structure's order.", "The gradient at Ni is less sure than the known error says. In our repeats of gradients over 0.3 × 10²¹ V/m² that passed our other checks, our DFT code's and VASP's sizes differed by over a quarter at 17 of 48 sites of Ni and 12 of 44 of Ir, against 4% of all others.", "The gradients are those of the magnetic state, whose order, uneven filling of the orbitals or slight distortion can give a site a gradient or an asymmetry that the structure's symmetry forbids. Where it makes a site's atoms differ, the largest is given. An NQR line leaves out the hyperfine field of that order, which would split it."], "caution": "Some of these results are doubtful; see the notes after them.", "values": {"sites": {"V1": {"Vzz_1e21_V_per_m2": -2.67, "asymmetry": 0.53, "Vzz_axis": "along a", "isotope": "51V", "quadrupole_coupling_size_MHz": 3.35, "highest_NQR_line_MHz": 0.697}, "V2": {"Vzz_1e21_V_per_m2": 1.14, "asymmetry": 0.12, "Vzz_axis": "along a", "isotope": "51V", "quadrupole_coupling_size_MHz": 1.44, "highest_NQR_line_MHz": 0.307}, "V3": {"Vzz_1e21_V_per_m2": -0.39, "asymmetry": 0.02, "Vzz_axis": "along b", "isotope": "51V", "quadrupole_coupling_size_MHz": 0.488, "highest_NQR_line_MHz": 0.105}, "Ni": {"Vzz_1e21_V_per_m2": 1.22, "asymmetry": 0.79, "isotope": "61Ni", "quadrupole_coupling_size_MHz": 4.78, "highest_NQR_line_MHz": 2.63}, "Ru1": {"Vzz_1e21_V_per_m2": 4.16, "asymmetry": 0.45, "isotope": "101Ru", "quadrupole_coupling_size_MHz": 46.2, "highest_NQR_line_MHz": 13.4}, "Ru2": {"Vzz_1e21_V_per_m2": -2.28, "asymmetry": 0.91, "isotope": "101Ru", "quadrupole_coupling_size_MHz": 25.3, "highest_NQR_line_MHz": 6.79}}}, "structure": {"cell": {"a": 4.201, "b": 5.996, "c": 12.545}, "sites": [["V", "2a", 0, 0, 0], ["V", "4i", 0, 0, 0.3451], ["V", "4j", 0.5, 0, 0.1692], ["Ni", "2d", 0.5, 0, 0.5], ["Ru", "4h", 0, 0.2595, 0.5], ["Ru", "8l", 0, 0.2448, 0.1699]], "relaxed_in": "r²SCAN", "starting_structure": "a calculated one from the Alexandria database"}, "ground_state": {"method": "r²SCAN", "program": "our DFT code", "energy_above_hull_meV_per_atom": 30, "magnetic_order": "ferrimagnetic"}, "notes_on_the_results": {"notes": ["At V3, a coarser mesh of k-points changes the gradient by 7%.", "By Löwdin's projections, V1's d orbitals hold 3.82 electrons, and dxy + dx²−y² − (dxz + dyz)/2 − dz² is −0.13, with z along the axis of Vzz; V2's d orbitals hold 3.82 electrons, and dxy + dx²−y² − (dxz + dyz)/2 − dz² is +0.07, with z along the axis of Vzz; V3's d orbitals hold 3.80 electrons, and dxy + dx²−y² − (dxz + dyz)/2 − dz² is −0.02, with z along the axis of Vzz. These counts move charge from anions to cations, so they compare only between sites with like neighbours, and to about 0.03 electron. A positive imbalance makes Vzz more positive, but uneven p orbitals, which aren't counted, often outweigh it.", "At Ni, Ru1 and Ru2, a coarser mesh of k-points may change the gradient by up to a quarter, or by 0.04 × 10²¹ V/m² where it is small.", "Where the asymmetry is near 1, Vzz's sign and axis say little.", "The remaining notes are on the crystal's structure and ground state.", "DFT often gives a metal weak moments that the real one lacks, so this one's may not be real."]}, "run_times": {"this_property": ["Our DFT code, r²SCAN single point with electric field gradients, 2 runs (12 atoms, spin-polarised): 39 s (540 k-points) and 75 s (1,125 k-points) on 16 vCPUs (AMD EPYC).", "Our DFT code, r²SCAN single point (12 atoms, 540 k-points, spin-polarised): 45 s on 16 vCPUs (AMD EPYC).", "Together these used 42 vCPU-minutes."]}}